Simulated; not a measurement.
{"formula": "LaV0.25Sc0.75O3", "space_group": "Pnma", "property": "random alloy", "of": {"alloy": "LaV1-xScxO3", "x": 0.75}, "method": {"name": "r²SCAN+U (U = 1 eV on V) on a special quasirandom cell of 80 atoms, at 0 K and without the entropy of mixing; the gap is HSE06's without spin–orbit coupling, from that cell's highest filled level to its lowest empty one", "program": "The DFT code, and icet 4.0 for the arrangement", "known_error": "In our tests on seven magnetic oxides of Ti or V, HSE06's gap was 0.9 to 2.2 eV wider than the measured one."}, "notes": ["The gap is that of one small arrangement, whose outermost levels may lie on a few atoms, so it can differ in a larger cell.", "In our tests two codes' mixing energies differed by up to 1.3 meV per atom, which here would be 0.03 eV in the interaction parameter.", "r²SCAN+U can choose the wrong magnetic order for an end member, or give one to a crystal that really has none.", "The cell holds only 4 V atoms, so it is a rough stand-in for a random alloy.", "The distances are means over each shared site's 6 nearest atoms.", "The formation energy is relative to double hcp La, hcp Sc (ferromagnetic in r²SCAN, unlike the real metal; the moments lower that metal by about 40 meV per Sc atom), V's fitted energy and O₂'s fitted energy."], "values": {"band_gap_eV": 2.96, "mixing_energy_meV_per_atom": 5.2, "interaction_parameter_eV_per_shared_site": 0.138, "formation_energy_eV_per_atom": -3.752, "net_spin_moment_μB_per_atom": null, "mean_sizes_of_spin_moments_in_atomic_spheres_μB": {"V": 1.51}, "density_g_per_cm3": 5.94, "volume_Å3_per_atom": 13.04, "volume_above_vegards_law_percent": 0.1, "mean_nearest_neighbour_distances_Å": {"V–O": 2.04, "Sc–O": 2.1}}, "structure": {"cell": {"a": 5.74, "b": 8.049, "c": 5.645}, "sites": [["La", "4c", 0.0426, 0.25, 0.4903], [{"V": 0.25, "Sc": 0.75}, "4a", 0, 0, 0], ["O", "4c", 0.4723, 0.25, 0.5923], ["O", "8d", 0.2061, 0.5491, 0.7062]], "relaxed_in": "r²SCAN+U", "starting_structure": "one between the relaxed LaVO3 and LaScO3, both begun in the structure of LaVO3, which is a measured one from the Crystallography Open Database"}, "ground_state": {"method": "r²SCAN+U", "program": "dft", "energy_above_hull_meV_per_atom": 5}, "notes_on_the_results": {"notes": ["The cell's spins were started in the antiferromagnetic order that was found for LaVO3, with its ions' orbitals filled as in the end members. No other start was tried, so a lower state may exist, and a real alloy's spins may be disordered. The mixing energy is taken from each end member's own lowest state, which for LaScO3 has no moments.", "The cell's net moment of 0.05 μB per atom doesn't count as a value, since it depends on how this one arrangement shares the atoms between the two directions of spin.", "The structure is the supercell's average, in LaVO3's symmetry, and the atoms lie up to 0.13 Å from its sites. A learned potential took the relaxation's first steps, and DFT finished it."]}, "run_times": {"this_property": ["r²SCAN+U single point, 10 runs (20 atoms): from 9 s (36 k-points, light settings) to 75 s (36 k-points, spin-polarised) on 4 vCPUs, summing to 5.2 min.", "r²SCAN+U single point, 18 runs (spin-polarised): from 11 s (20 atoms, 36 k-points, light settings) to 12 min (80 atoms, 48 k-points) on 16 vCPUs, summing to 17 min.", "r²SCAN+U search for the lowest filling of the orbitals, 3 runs (20 atoms, spin-polarised, light settings): from 95 s (12 k-points) to 5.2 min (18 k-points) on 4 vCPUs, summing to 8.9 min.", "r²SCAN+U relaxation, 4 runs (20 atoms, 36 k-points, spin-polarised): from 51 s (5 steps) to 4.1 min (14 steps) on 4 vCPUs (Intel Xeon), summing to 7.8 min.", "r²SCAN+U relaxation, 2 runs (20 atoms, 150 k-points, spin-polarised, 2 steps): 4 to 8 s each on one H100 GPU.", "r²SCAN+U relaxation (80 atoms, 12 k-points, spin-polarised, 4 steps): 3.8 min on 16 vCPUs (AMD EPYC).", "r²SCAN+U single point with band energies, 3 runs (spin-polarised): from 49 s (20 atoms, 150 k-points, bands at 144 k-points) to 19 min (80 atoms, 48 k-points, bands at 79 k-points) on 16 vCPUs, summing to 37 min.", "r²SCAN+U single point with band energies, 2 runs (20 atoms, 150 k-points, spin-polarised): 47 s (bands at 30 k-points) and 94 s (bands at 52 k-points) on 4 vCPUs.", "The learned potential PET-MAD, first guess at the structure, which DFT may not use (20 atoms): 12 s on 4 vCPUs (AMD EPYC).", "r²SCAN single point, 3 runs (20 atoms): from 19 s (36 k-points, spin-polarised) to 24 s (150 k-points) on 4 vCPUs (AMD EPYC), summing to 64 s.", "r²SCAN relaxation, 2 runs (20 atoms): 7 s (24 k-points, 5 steps) and 16 s (36 k-points, 6 steps) on 16 vCPUs (AMD EPYC).", "r²SCAN single point with band energies, 3 runs (20 atoms, 150 k-points): from 10 s (bands at 19 k-points) to 14 s (bands at 72 k-points) on 16 vCPUs (AMD EPYC), summing to 34 s.", "The learned potential PET-OMat, relaxations of the shaken end members, with the choice of their supercell (80 atoms): 30 s on 4 vCPUs (Intel Xeon).", "icet and the learned potential PET-OMat, search for a special quasirandom structure, and its relaxation to start DFT from (80 atoms): 37 s on 4 vCPUs (Intel Xeon).", "r²SCAN+U relaxation, unconverged, 2 runs (80 atoms, 12 k-points, spin-polarised, 7 steps): 11 to 12 min each on 16 vCPUs (AMD EPYC).", "HSE06 single point with band energies (80 atoms, 4 k-points, bands at 1 k-point, spin-polarised): 4.7 min on 32 vCPUs (AMD EPYC).", "Together these used 26 vCPU-hours and 13 s of an H100.", "Its runs, timed or not, include those on its pure end members."]}}